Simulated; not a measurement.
{"formula": "RbIrCl6", "space_group": "R-3m", "property": "orbital make-up of the electronic states", "method": {"name": "r²SCAN+rVV10, with Löwdin's projections of the states", "program": "our DFT code", "known_error": "In our tests on 61 crystals, our DFT code and VASP agreed within 0.05 eV on a centre and 1 point on a share nine times in ten, but another choice of orbitals often changes a share by 10 to 60% of itself, and typically moves a centre by 0.1 eV, or by 0.3 for an early metal's d and 0.7 for a metal's p."}, "notes": ["Our DFT code projects the states on free atoms' orbitals, made orthogonal by Löwdin's method, and our own script averages over energy, so counts and shares are approximate.", "A shell's centre is the mean energy of the middle 80% of its filled states, over all its element's atoms, and its marks are the means around their 10% and 90% points. Its count includes its share of the bonds, so a formally empty shell has one too.", "Energies are from the valence-band top, and states are counted down to −12 eV, or −17 for Rb 4p and Cl 3p. A shell may have gaps between its marks, so its centre is a mean and needn't be a level. Weight in a distant band can pull a mark far out, and the centre too.", "The shares of the highest filled and the lowest empty state are means over any states that are degenerate with them. Those within 0.3 eV can differ, since a flatter band nearby can outweigh that state.", "The rest of the states lies in shells that aren't named, such as most elements' outer s, or in no orbital, as between the atoms. Most metals' empty p shells aren't projected on, so their neighbours' counts and shares take in part of that weight.", "These states are calculated without spin–orbit coupling, which would split Ir 5d and Rb 4p.", "The remaining notes are on the crystal's structure and ground state.", "Without a U, the gap in r²SCAN+rVV10 of a compound with moments on an open d shell can be several times too narrow.", "r²SCAN+rVV10 can choose the wrong magnetic order, or give one to a crystal that really has none."], "caution": "The crystal's structure or ground state is in some doubt; see the notes after the results.", "structure": {"cell": {"a": 9.279, "c": 8.381}, "sites": [["Rb", "3a", 0, 0, 0], ["Ir", "3b", 0, 0, 0.5], ["Cl", "18h", 0.1164, 0.8836, 0.6598]], "relaxed_in": "r²SCAN+rVV10", "starting_structure": "a calculated one, made by putting other elements into a structure from the Materials Project or the Crystallography Open Database and relaxing it with the learned potential PET-OMat"}, "values": {"filled_shells": {"Rb 4p": {"electrons_per_atom": 6.0, "centre_eV": -9.02, "lower_mark_eV": -9.1, "upper_mark_eV": -9.0}, "Ir 5d": {"electrons_per_atom": 6.9, "centre_eV": -3.76, "lower_mark_eV": -5.3, "upper_mark_eV": -0.3}, "Cl 3p": {"electrons_per_atom": 5.3, "centre_eV": -2.15, "lower_mark_eV": -4.9, "upper_mark_eV": -0.6}}, "shares_within_0.3_eV_of_the_valence_band_top_percent": {"Cl 3p": 59, "Ir 5d": 39, "the rest": 2}, "shares_within_0.3_eV_of_the_conduction_band_bottom_percent": {"Cl 3p": 52, "Ir 5d": 47, "the rest": 1}, "shares_of_the_highest_filled_state_percent": {"Cl 3p": 53, "Ir 5d": 45, "the rest": 2}, "shares_of_the_lowest_empty_state_percent": {"Cl 3p": 50, "Ir 5d": 48, "the rest": 1}}, "ground_state": {"method": "r²SCAN+rVV10", "program": "our DFT code", "energy_above_hull_meV_per_atom": 35, "magnetic_order": "antiferromagnetic"}, "notes_on_the_results": {"notes": ["The highest energy at which Rb 4p holds most of the states is −8.92 eV, and the next band begins 3.25 eV above that.", "The remaining notes are on the crystal's structure and ground state.", "The ground state leaves out spin–orbit coupling, which is strong on Ir, and can change or remove the moments, and with them the order and any gap.", "By the formula's charges, its Ir has four 5d electrons, and in an octahedron spin–orbit coupling usually leaves such an ion with no moment (J = 0). So the real crystal may well have no moments on Ir, and no order of them. In our tests K₂OsBr₆ and Ba₂YIrO₆ kept their moments even with the coupling, though both are really non-magnetic (Warzanowski et al., doi:10.1103/PhysRevB.108.125120, 2023; and Hammerath et al., arXiv:1707.06027, 2017).", "A further run with spin–orbit coupling ended with markedly other moments than the ground state's, which may or may not be the coupling's doing."]}, "run_times": {"this_property": ["Our DFT code, r²SCAN+rVV10 single point with density of states (16 atoms, 4×4×4 k-mesh, 8×8×8 k-mesh for the density of states, spin-polarised): 36 s on 16 vCPUs (Intel Xeon)."]}}